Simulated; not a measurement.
{"formula": "MgZn2V3O8", "space_group": "C2/m", "property": "magnetic ordering temperature, exchange couplings and magnons", "method": {"name": "r²SCAN+U (U = 1 eV on V) fit to collinear orders' energies, with a classical Monte Carlo", "program": "The DFT code and UppASD 6.0.2", "known_error": "On oxides and fluorides with a U it was mostly too low, and came within a quarter of the measured ordering temperature for 7 of 9 in our first test but only 1 of 11 in a second, where it gave 0.1 to 2 times the measured one, and it was far too high for a ferromagnetic iodide."}, "notes": ["These values belong to the calculated collinear order, which may well not be the real one, and another order would have others.", "The couplings are from the energies of collinear orders, with the relaxed crystal held. 26 runs were made, in cells of up to 28 atoms. The k-meshes have 64 to 125 points. The order's distortion, which is averaged out of the structure, is left out of these runs too. It lowers the calculated order, so the model can understate that order's stability and its ordering temperature.", "The model leaves out anisotropy, which can hold a collinear order against a small gain.", "The Curie–Weiss temperature is much rougher than an ordering temperature, and can have the wrong sign where couplings compete.", "A coupling's neighbours are the number of such pairs that an atom of its first site has, on average.", "With a U the couplings and magnons may still be too strong. Classical spins order too low, which can hide that in the temperature.", "An element's sites are numbered as they come in the structure.", "The remaining notes are on the crystal's structure and ground state.", "In our tests on oxides, the gap in r²SCAN with a U missed measured ones by 0.5 eV on average, and was about as often too wide as too narrow.", "r²SCAN+U can choose the wrong magnetic order, or give one to a crystal that really has none."], "caution": "Some of these results are doubtful; see the notes after them.", "structure": {"cell": {"a": 10.107, "b": 5.939, "c": 5.987, "beta": 125.23}, "sites": [["Mg", "2a", 0, 0, 0], ["Zn", "4i", 0.3755, 0, 0.1328], ["V", "2c", 0, 0, 0.5], ["V", "4f", 0.25, 0.25, 0.5], ["O", "4i", 0.2352, 0, 0.7264], ["O", "4i", 0.246, 0, 0.2777], ["O", "8j", 0.0103, 0.2279, 0.2699]], "relaxed_in": "r²SCAN+U (U = 1 eV on V)", "starting_structure": "a calculated one from the Materials Project"}, "values": {"neel_temperature_K": null, "mean_field_temperature_K": null, "curie_weiss_temperature_K": -39, "model_keeps_the_order": false, "magnon_bandwidth_meV": null, "mean_spins_with_what_they_induce_μB": {"V2": 2.0, "V1": 1.0}, "chief_couplings": [{"pair": "V2–V1", "distance_Å": 2.93, "neighbours": 2, "spins": "half opposed", "J_meV": 12.3}, {"pair": "V2–V1", "distance_Å": 5.12, "neighbours": 2, "spins": "half opposed", "J_meV": 0.32}, {"pair": "V2–V2", "distance_Å": 2.97, "neighbours": 2, "spins": "opposed", "J_meV": -13.2}, {"pair": "V2–V2", "distance_Å": 5.05, "neighbours": 2, "spins": "parallel", "J_meV": -1.2}, {"pair": "V2–V2", "distance_Å": 5.15, "neighbours": 2, "spins": "parallel", "J_meV": 0.08}, {"pair": "V2–V2", "distance_Å": 5.86, "neighbours": 2, "spins": "opposed", "J_meV": -3.5}, {"pair": "V2–V2", "distance_Å": 5.86, "neighbours": 2, "spins": "opposed", "J_meV": 0.9}, {"pair": "V2–V2", "distance_Å": 5.94, "neighbours": 2, "spins": "opposed", "J_meV": -0.7}, {"pair": "V2–V2", "distance_Å": 5.94, "neighbours": 2, "spins": "parallel", "J_meV": -0.2}, {"pair": "V2–V2", "distance_Å": 5.99, "neighbours": 2, "spins": "parallel", "J_meV": -0.14}, {"pair": "V1–V1", "distance_Å": 5.86, "neighbours": 4, "spins": "opposed", "J_meV": -1.4}, {"pair": "V1–V1", "distance_Å": 5.94, "neighbours": 2, "spins": "parallel", "J_meV": 0.38}]}, "ground_state": {"method": "r²SCAN+U", "program": "dft", "energy_above_hull_meV_per_atom": 0, "magnetic_order": "antiferromagnetic"}, "notes_on_the_results": {"notes": ["They are fitted to E = −Σ J e·e over pairs of unit vectors, so a positive J favours parallel spins. There are 16 couplings, out to 6.0 Å, which take in those of longer bonds. Of the couplings, 4 are too small to tell from none, and taken as none. The fit misses the energies by 0.07 meV per spin, where those energies span 41 meV per spin.", "All of one atom's couplings add up to: V2 +30.4, V1 +6.51 meV. In such a sum each counts as positive where it favours this order. In the model, parallel spins lie 7.2 meV per spin above this order, with the structure held.", "Cooled in UppASD, the model ends in a spiral or canted state, 2.4 meV per spin below this order. That gain is 17.6% of the cooled state's energy. In that state the V2–V1 pairs at 2.93 Å that are opposed in this order have a mean cosine of +0.35, and the V2–V1 pairs at 2.93 Å that are parallel in this order have a mean cosine of +0.35.", "In a classical Monte Carlo (UppASD) the cooled state orders at 27 K, against 118 K in mean field. Since that state isn't the collinear order that was calculated, neither of its temperatures is given as a value. In one direction its order has next to no stiffness, since its layers or chains are hardly coupled or since couplings cancel, and a lone layer or chain of such spins never quite orders. So the Monte Carlo's figure is only an estimate: the temperature at which the order spreads across the finite sample that was simulated, or across one of its layers. Whether and where the real crystal orders would depend on its anisotropy and on quantum fluctuations, which are left out.", "With the same couplings, quantum spins that all had one S would have mean-field and Curie–Weiss temperatures (S + 1)/S times as large as these classical ones. But the model's moments differ in size, and if the real spins do too, no such factor holds.", "The remaining notes are on the crystal's structure and ground state.", "The crystal's relaxation began in space group P-1 with 14 atoms in the primitive cell, and ended within 0.03 Å of the higher symmetry of space group C2/m.", "In its magnetic order, a distortion shifts atoms by up to 0.03 Å, which is averaged out in the structure that is given."]}, "run_times": {"this_property": ["r²SCAN+U single point, 26 runs (spin-polarised): from 13 s (14 atoms, 5×5×5 k-mesh) to 64 s (28 atoms, 64 k-points) on 16 vCPUs (AMD EPYC), summing to 15 min.", "UppASD, classical Heisenberg Monte Carlo temperature scan with the model's ground state (6 spins and 54 couplings per cell, supercells of some thousands of spins): 47 s on 16 vCPUs (AMD EPYC).", "Together these used 4.3 vCPU-hours."]}}